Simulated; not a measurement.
{"fragment": "SiH3N(CH3)2", "formula": "SiC2H9N", "covered_by": "F*, 20 in the cell, or 14.8 a nm²", "face": "Mo₃Si(110)", "about": "Part of a network of reactions for the thermal atomic layer deposition of Mo3Si on itself. The slab was cut from the crystal at rev-vdW-DF2's lattice (a = 4.891 Å), and is 6.7 Å thick, with its lowest 44% of atoms held and Si outermost. In rev-vdW-DF2 it had the lowest surface energy of 15 endings of 5 low-index faces that aren't polar, each in its smallest cell, at chemical potentials midway between those of the film's equilibria with its two neighbouring solids. In rev-vdW-DF2's tests of this slab with Cl, CO and an adatom, a finer k-mesh than the energies' moved an energy of adsorption by up to 0.008 eV (0.5%), a wider cell (where the site was the same) by 0.005 eV (0.3%), and more held layers by 0.05 eV (3.1%), where the percentages are of those energies' mean size.", "method": "Plane-wave PAW DFT in our DFT code. rev-vdW-DF2 made the structures and vibrations, from starts that learned potentials proposed, and r²SCAN+rVV10, optB88-vdW and RPBE are single points on those structures. optB88-vdW is close kin to rev-vdW-DF2, so their agreement shows little. RPBE has no dispersion, so it binds large fragments too weakly, to the slab and to each other. A star marks what is adsorbed. Energies are electronic, with no zero-point energy unless they say so. PET-MAD ran with D3 dispersion. The slab is Mo48Si24, with its lowest 32 atoms held, in a cell of 1.35 nm² by 25 Å, with a dipole correction. Its k-mesh is 2×2 shifted for structures and 3×3 shifted for energies, which are extrapolated from a Gaussian smearing of 0.2 eV. Each energy had a search for lower electronic states. rev-vdW-DF2's also tested for a magnet, and the other methods have spin only where it found one. In a bond or a structure the slab's atoms are marked (s) and the layer's (l), and z is from the slab's highest atom under the layer alone. Atoms count as bonded within 1.22 times the sum of their covalent radii plus 0.1 Å, and hollows of different stacking aren't told apart. Wavenumbers are with the slab held still, so by the reduced mass the stretch of a bond to one of its atoms is too low, by up to about half where that atom is much the lighter. The layer is held still too, so the stretch of a heavy atom's bond to one of its light atoms can be several times too low. The layer's copies are spectators, and whatever the equation names is added to them. Every structure has that same count, which stay whole on the slab but are arranged anew, and its energy is taken against the layer alone, as its own search arranged it, which needn't be the lowest way. What is added can squeeze the spectators into the rest of a small cell, which can cost more than on a wide face at this coverage. Only a metal atom that is added, bare or in a complex, may bond to spectators, and not if one of its ligands is their like. Any other bond to one counts as another species, and so as another step. Whether such a layer would form, or last at a process's temperature, isn't tested here.", "the_layer_alone_in_rev-vdW-DF2": {"copies_by_their_bonds": {"F to 1 Mo and 1 Si": 13, "F to 1 Si": 7}, "it_rebuilds_the_face": "It moves atoms of the slab by up to about 1.2 Å."}, "known_errors": ["Against 9 binding energies of H, O and small molecules on Ru, Rh and Ir, derived from measurements, the mean absolute error was 0.33 eV (29% of the mean size) in rev-vdW-DF2, 0.49 (43%) in r²SCAN+rVV10, 0.33 (29%) in optB88-vdW and 0.29 (25%) in RPBE. In rev-vdW-DF2, all of them were too strong. RPBE's error is mostly that of NH₃ and two alkanes, which it binds too weakly or not at all. In rev-vdW-DF2, 7 differences between them of over 0.2 eV (0.61 on average) were 25% off, and 100% had the right sign. So rev-vdW-DF2 missed our pass mark (0.2 eV and 25%, with differences under 50% off and 85% right in sign). Trends between faces are barely tested. No measured case had a halogen, a precursor or a large ligand, or was on Mo or a compound.", "That check is of clean faces. Among spectators only two values were checked, water's binding among O on Ru and CO's barrier to burning among O on Rh (with 0.44 of a layer, against the measured 0.5), and the mean absolute error was 0.18 eV (20% of the mean size) in rev-vdW-DF2, 0.33 (37%) in r²SCAN+rVV10, 0.18 (21%) in optB88-vdW and 0.27 (30%) in RPBE. These are too few for a pass.", "A lower arrangement may exist. A fragment that is no step's reactant has seldom had such a start.", "Of 161 random states and tops on covered faces, a search twice as long from another seed found one lower by over 0.1 eV for 29 (18%), by 1.12 eV at most, and only a higher one for 25. It found one for 1 of the 2 that had none.", "In 14 random cases with no spin in the narrower cells, VASP's r²SCAN+rVV10 gave the saddles' heights over their two ends within 0.008 eV of this program's on average (1.0% of their mean size), and 0.04 eV at worst."], "search": "The learned potential PET-MAD relaxed 112 starts, and then 96 changes to the lowest. The starts brought the free molecule down onto the layer or into a hole in it, or took its poses from the clean face, so a lower form may lie behind a barrier. Some were set aside, as it broke up (20 starts); one of the slab's atoms left its site (16 starts); a spectator rose out of contact with the slab (1 start). Another learned potential relaxed the lowest again. DFT relaxed 6 of the proposed structures.", "reaction": "SiH3N(CH3)2(g) → SiH3N(CH3)2*", "its_energy_eV": {"covered": {"rev-vdW-DF2": -0.61, "r²SCAN+rVV10": -0.67, "optB88-vdW": -0.75, "RPBE": 0.46, "range": "1.21 eV, 194% of their mean size (0.14 eV without RPBE)", "signs": "differ, but only by RPBE's"}, "clean": {"rev-vdW-DF2": -2.26, "r²SCAN+rVV10": -2.46, "optB88-vdW": -2.1, "RPBE": -1.1}}, "rise_from_the_clean_face_eV": {"rev-vdW-DF2": 1.65, "r²SCAN+rVV10": 1.79, "optB88-vdW": 1.35, "RPBE": 1.56, "range": "0.44 eV, 28% of their mean size (0.44 eV without RPBE)", "signs": "agree"}, "in_rev-vdW-DF2": {"bonded": "H to 1 Mo", "bonded_on_the_clean_face": "N to 1 Si; Si to 2 Mo and 2 Si; H to 1 Mo (×2)", "bonds_to_the_slab_Å": {"H12–Mo(s)": [2.04]}, "own_bonds_Å": {"C1–N5": 1.46, "N5–C6": 1.46, "N5–Si10": 1.71, "Si10–H11": 1.48, "Si10–H12": 1.62, "Si10–H13": 1.48}, "bader_charge_e": 0.33, "bader_charges_e": {"C1": 0.35, "N5": -1.43, "C6": 0.34, "Si10": 2.7}, "work_function_eV": {"the_layer_alone": 6.33, "with_it": 5.33}, "wavenumbers_cm-1": "49 54 93 106 143 154 235 252 292 315 376 449 663 701 705 796 882 902 994 1048 1077 1125 1163 1274 1401 1425 1426 1438 1446 1472 1509 2213 2260 2909 2915 2953 2965 3033 3050", "to_the_nearest_spectators_Å": ["H7–F(l) 2.60", "H8–F(l) 2.64", "H2–F(l) 2.68"], "structure_Å": "C1 0.00 0.00 3.50; H2 0.90 -0.15 2.88; H3 0.28 -0.16 4.56; H4 -0.34 1.03 3.38; N5 -1.06 -0.94 3.14; C6 -0.70 -2.33 3.38; H7 -1.52 -3.00 3.12; H8 0.19 -2.62 2.79; H9 -0.45 -2.48 4.45; Si10 -2.52 -0.52 2.37; H11 -2.83 0.91 2.57; H12 -2.52 -0.62 0.75; H13 -3.54 -1.51 2.77; Mo(s) -2.42 -1.12 -1.23; F(l) -1.72 -4.72 1.18; F(l) 0.57 -3.88 0.51; F(l) 2.25 1.32 1.09"}, "notes": ["SiH3N(CH3)2* is bound differently on the clean face (N to 1 Si; Si to 2 Mo and 2 Si; H to 1 Mo (×2)), so the two faces' values are of unlike states."], "doubts": ["Some of these results are doubtful; see the notes after them."], "notes_on_the_results": {"doubts": ["SiH3N(CH3)2*, with the layer, moves an atom of the slab by about 1.16 Å, so it doesn't simply lie on the face as that was cut.", "In rev-vdW-DF2 1 of 6 starts of SiH3N(CH3)2* didn't stay as they were. The lowest of those became SiH2N(CH3)2* + H*, 0.82 eV above the given state, which may be short-lived.", "On PET-MAD 21 of 112 starts of SiH3N(CH3)2* broke up, so it may split where it reaches the slab, as most of those starts put it in a ready hole in the layer. Its state is only the lowest that stayed whole."]}, "run_times": ["a search for a fragment's layers with the learned potential PET-MAD (104 atoms): 5,550 s on 16 vCPUs (AMD EPYC).", "anneals by molecular dynamics, and relaxations with a learned potential, and not DFT (92 atoms): 136 s on one shared H100.", "relaxations with a learned potential, and not DFT, 2 runs (92 to 105 atoms): 1 to 2 s each on one shared H100.", "rev-vdW-DF2 relaxation of a slab in our DFT code, 11 runs (92 to 105 atoms): 102 to 458 s each on 16 vCPUs (AMD EPYC, Intel Xeon).", "rev-vdW-DF2 single point on a slab in our DFT code, with a search for lower electronic states, 9 runs (92 to 105 atoms): 38 to 1,778 s each on 16 vCPUs (AMD EPYC, Intel Xeon).", "a search for a fragment's poses with the learned potential PET-MAD (85 atoms): 787 s on 16 vCPUs (AMD EPYC).", "a search for a fragment's poses among spectators with the learned potential PET-MAD (105 atoms): 1,724 s on 16 vCPUs (AMD EPYC).", "r²SCAN+rVV10 single point on a slab in our DFT code, with a search for lower electronic states, 4 runs (92 to 105 atoms): 194 to 981 s each on 16 vCPUs (AMD EPYC, Intel Xeon).", "optB88-vdW single point on a slab in our DFT code, with a search for lower electronic states, 4 runs (92 to 105 atoms): 79 to 208 s each on 16 vCPUs (AMD EPYC, Intel Xeon).", "RPBE single point on a slab in our DFT code, with a search for lower electronic states, 4 runs (92 to 105 atoms): 41 to 86 s each on 16 vCPUs (AMD EPYC, Intel Xeon).", "rev-vdW-DF2 force constants of an adsorbate by finite differences in our DFT code, 3 runs (105 atoms): 357 to 1,158 s each on 16 vCPUs (AMD EPYC, Intel Xeon).", "rev-vdW-DF2 relaxation with a molecule's height held in our DFT code, with the learned potential PET-MAD choosing the steps, 2 runs (105 atoms): 286 to 657 s each on 16 vCPUs (Intel Xeon).", "r²SCAN+rVV10 single point on a slab in our DFT code, with a search for lower electronic states (105 atoms): 294 s on 32 vCPUs (AMD EPYC).", "optB88-vdW single point on a slab in our DFT code, with a search for lower electronic states (105 atoms): 243 s on 32 vCPUs (AMD EPYC).", "RPBE single point on a slab in our DFT code, with a search for lower electronic states (105 atoms): 168 s on 32 vCPUs (AMD EPYC)."]}